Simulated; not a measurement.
{"material": "amorphous SiO₂/largely crystalline HfO₂ with an oxide layer of 50% Al and 50% Tm", "family": "dipole layers between amorphous silica and largely crystalline hafnia", "design": {"dopant": "Tm", "codopant": "Al", "share": 50}, "added_cations_1e14_per_cm2": {"Al": 3.63, "Tm": 3.63}, "method": "Learned potentials made this structure. NEP89 quenched the two films, and PET-MAD relaxed them, and then, with every mass set to 25 u, melted the middle of the stack at 5000 K, held it at 3200 K for 4.5 ps, cooled it to 1400 K in 9 ps and then to 100 K, and relaxed it. r²SCAN in our DFT code at 500 eV (PAW, Γ point, dipole correction) then relaxed it for up to 12 steps, towards 0.12 eV/Å. Atoms tagged 0 stayed where the potentials put them, and those tagged 2 moved as one body. The undoped stacks' and crystalline oxides' values were calculated beforehand in our DFT code, with the same PAW files. A threshold shift is the vacuum step of a blank, which is the same stack with a layer of HfO₂, less this stack's. The learned potential is poor for open 4f shells, so it melted Lu in place of Tm, and only the DFT relaxation tells the two apart. There Tm is trivalent, with its 4f electrons held in the core, so their levels are left out of the gap.", "check_against_measurements": "This method missed its check: for six elements, differences between mean shifts were 0.32 V off, where 0.25 was allowed and predicting no change gives 0.44. That supports a large change's direction, and not its size. The other quantities are unchecked. Measured with Al alone, in other stacks: +40 mV for each 10¹⁴/cm² (Suarez-Segovia et al., IEEE Electron Device Letters), and +0.12 V for 0.56 nm of its oxide (Zheng et al., IEEE Transactions on Electron Devices, 2022). No measured shift was compared for Tm.", "limits": "There is no silicon channel, gate metal or fixed charge, and the layer was put at the interface by hand. The potentials have no explicit long-range electrostatics. PET-MAD's energies favour large dipoles more than r²SCAN's do, so it probably exaggerates differences between layers. The slab's free faces can set its gap. The melt's height is fixed by an assumed volume for each oxide, which the added thickness mostly repeats.", "note": "This is one small glass. Its step scatters from glass to glass by 0.6 to 1.2 V, depending on the layer, so only the mean of many is a prediction. A state's shares are as our DFT code divides it among the atoms, and another division would give other shares.", "caution": "Some of these results are doubtful; see the notes after them.", "zero_of_the_shifts": "The blank only adds HfO₂ to HfO₂, which should shift nothing, yet its vacuum step lies 0.26 ± 0.05 V from that of the stack with no layer, for an unknown cause. So the zero of these shifts is unsure by about that much, and those from the blank were mostly more negative than the measured ones. This layer's mean shift is negative from the blank and positive from the stack with no layer, so the calculation doesn't show which way it moves a threshold.", "threshold_shift_of_all_cells_V": {"mean": -0.088, "standard_error": 0.086, "cells": 127, "mean_from_the_stack_with_no_layer": 0.173}, "r2SCAN": {"vacuum_step_hafnia_less_silica_eV": -2.246, "slab_gap_eV": 3.705, "highest_filled_state_shares": {"O": 0.96, "Si": 0.03, "Hf": 0.0, "Al": 0.01, "Tm": 0.0}, "lowest_empty_state_shares": {"O": 0.4, "Si": 0.0, "Hf": 0.6, "Al": 0.0, "Tm": 0.0}, "threshold_shift_V": 1.101, "largest_force_left_eV_per_angstrom": 0.209, "dopants": {"Al": {"effective_coordination_number": 4.1, "oxygen_bond_angstrom": 1.796, "share_of_its_oxygens_on_Si": 0.43, "share_of_its_oxygens_on_Hf": 0.36}, "Tm": {"effective_coordination_number": 5.38, "oxygen_bond_angstrom": 2.21, "share_of_its_oxygens_on_Si": 0.33, "share_of_its_oxygens_on_Hf": 0.67}}, "Si_O_Si_bridges": 42, "oxygens_on_one_Si": 11, "O_O_bonds": 0}, "structure_from_the_learned_potentials": {"cell_angstrom": [10.5, 10.5, 29.0], "elements": "O O O O O O O O O Si O O Si Si O Si Si Si O O O O O O O Si O O O O O Si O O O O O O O O O O Si Si Si O Si O O O Si O O O Si Si O O Si Si Si O Si O Si Si O O Si O Si Si O Hf O O Hf Hf Hf O O Hf Hf O O O O Hf O O O O Hf Hf Hf Hf Hf O O O O Hf Hf O O O Hf O Hf O O O Hf Hf O O Hf O O Hf O Hf O O O Hf Hf O O O O O O Hf O O O O O O O O O O O O O Al O O O Al Tm O O Tm Al Tm O Tm O Al O O", "tags": "01101110110101000101001000100111001000011100110111111101000100000100111121112212122111121122111111222112222212221121222222121221111122122212111111111111111111111111", "positions_angstrom": [[2.528, 2.356, 7.893], [0.169, 0.007, 13.484], [6.328, 10.233, 10.144], [9.384, 2.866, 5.62], [0.312, 6.784, 11.419], [1.292, 3.57, 14.411], [0.272, 10.405, 16.164], [5.701, 1.542, 8.278], [4.016, 1.999, 10.406], [3.308, 7.584, 9.533], [9.777, 0.232, 5.89], [2.822, 7.169, 10.994], [1.121, 2.605, 8.667], [7.273, 0.771, 10.961], [4.651, 5.591, 5.35], [5.046, 5.304, 8.504], [5.757, 1.38, 6.665], [9.495, 9.776, 10.008], [10.267, 6.33, 7.706], [6.653, 2.23, 10.627], [6.161, 8.542, 8.008], [0.676, 4.146, 8.51], [2.038, 5.854, 13.109], [8.3, 8.687, 6.338], [2.06, 7.514, 8.491], [2.782, 2.344, 6.274], [2.31, 0.708, 12.121], [6.246, 7.569, 5.565], [6.214, 5.723, 7.473], [8.772, 0.698, 10.343], [0.489, 9.904, 10.742], [9.668, 5.651, 11.501], [2.756, 3.814, 5.586], [6.211, 10.37, 6.191], [7.268, 0.587, 12.534], [10.495, 1.789, 7.825], [9.468, 9.701, 8.344], [2.093, 6.323, 6.181], [4.251, 1.66, 6.052], [4.125, 8.977, 9.551], [1.338, 2.133, 10.175], [6.292, 7.709, 10.65], [6.706, 8.83, 6.511], [8.045, 3.649, 6.206], [1.128, 10.055, 12.224], [3.237, 10.459, 16.055], [3.29, 5.213, 6.169], [1.718, 8.624, 12.765], [10.418, 4.44, 12.459], [4.498, 6.531, 9.318], [2.607, 2.024, 11.182], [5.433, 4.02, 9.371], [10.442, 0.494, 19.86], [8.364, 6.133, 12.27], [1.117, 7.121, 7.22], [4.24, 9.672, 15.117], [1.428, 1.684, 5.625], [7.371, 4.934, 5.378], [9.78, 4.975, 8.472], [1.548, 4.306, 12.989], [6.162, 5.963, 5.867], [6.855, 2.518, 6.23], [9.676, 9.382, 6.773], [8.59, 4.231, 7.646], [10.389, 1.69, 6.194], [5.788, 8.81, 9.602], [3.717, 4.89, 7.699], [0.492, 8.458, 6.528], [1.716, 7.132, 12.122], [9.319, 5.154, 10.006], [5.408, 2.424, 9.631], [9.986, 9.842, 14.83], [3.493, 9.208, 23.65], [3.41, 4.308, 18.049], [10.439, 3.064, 19.731], [4.891, 5.885, 17.82], [1.744, 2.808, 23.22], [1.744, 8.057, 23.217], [10.458, 4.637, 18.168], [6.996, 6.768, 23.586], [3.447, 2.974, 19.562], [3.493, 5.393, 22.119], [5.244, 8.056, 23.218], [5.067, 8.581, 17.874], [8.784, 6.035, 18.182], [1.512, 3.249, 17.759], [7.079, 5.605, 16.269], [10.497, 0.143, 22.119], [8.968, 8.664, 17.951], [10.125, 5.298, 16.191], [10.492, 3.958, 23.643], [5.243, 9.523, 21.83], [1.632, 1.989, 19.578], [5.345, 1.883, 19.586], [5.134, 7.06, 19.531], [0.173, 9.774, 18.197], [7.062, 4.645, 18.136], [1.815, 8.606, 17.965], [10.495, 6.769, 23.586], [3.495, 1.518, 23.592], [1.744, 4.272, 21.828], [7.001, 9.608, 18.085], [3.454, 9.797, 18.295], [8.746, 9.527, 21.826], [1.746, 1.546, 21.638], [8.747, 6.798, 21.632], [8.744, 2.806, 23.212], [10.495, 9.21, 23.644], [8.68, 1.951, 19.501], [6.991, 3.956, 23.639], [5.241, 1.544, 21.632], [6.995, 1.517, 23.583], [8.877, 7.324, 19.649], [1.818, 7.083, 19.516], [5.244, 6.795, 21.634], [6.86, 2.236, 15.898], [5.242, 2.807, 23.213], [8.743, 4.275, 21.825], [8.75, 1.547, 21.63], [10.493, 5.392, 22.118], [1.746, 6.794, 21.634], [6.994, 0.14, 22.117], [1.805, 0.71, 18.051], [3.494, 3.959, 23.645], [0.127, 8.31, 19.787], [6.993, 5.392, 22.117], [3.494, 0.141, 22.123], [0.046, 5.756, 19.952], [5.492, 10.48, 14.629], [8.477, 0.724, 17.786], [3.524, 5.668, 19.974], [3.596, 0.442, 19.958], [1.747, 9.521, 21.826], [8.745, 8.059, 23.214], [6.95, 0.423, 19.916], [3.494, 6.767, 23.589], [10.494, 1.517, 23.589], [5.242, 4.273, 21.823], [3.494, 8.268, 19.795], [6.994, 9.208, 23.643], [7.016, 3.0, 19.846], [5.432, 3.36, 17.988], [6.808, 5.684, 19.882], [6.986, 8.218, 19.556], [7.167, 8.372, 13.383], [8.449, 0.043, 14.97], [3.654, 2.852, 16.366], [7.598, 7.729, 11.808], [9.852, 2.338, 15.705], [1.844, 5.721, 18.005], [7.048, 8.508, 16.369], [8.396, 1.466, 16.132], [1.641, 1.858, 16.039], [4.121, 8.127, 14.952], [2.508, 3.393, 12.081], [8.768, 7.11, 16.214], [7.058, 10.018, 13.844], [9.714, 4.066, 14.664], [8.776, 8.583, 10.781], [5.537, 7.109, 16.148], [5.3, 0.727, 17.807], [5.285, 2.158, 16.6], [9.899, 8.265, 14.898], [8.691, 3.458, 17.98]]}, "structure_after_r2SCAN": {"cell_angstrom": [10.5, 10.5, 29.0], "elements": "O O O O O O O O O Si O O Si Si O Si Si Si O O O O O O O Si O O O O O Si O O O O O O O O O O Si Si Si O Si O O O Si O O O Si Si O O Si Si Si O Si O Si Si O O Si O Si Si O Hf O O Hf Hf Hf O O Hf Hf O O O O Hf O O O O Hf Hf Hf Hf Hf O O O O Hf Hf O O O Hf O Hf O O O Hf Hf O O Hf O O Hf O Hf O O O Hf Hf O O O O O O Hf O O O O O O O O O O O O O Al O O O Al Tm O O Tm Al Tm O Tm O Al O O", "tags": "01101110110101000101001000100111001000011100110111111101000100000100111121112212122111121122111111222112222212221121222222121221111122122212111111111111111111111111", "positions_angstrom": [[2.528, 2.356, 7.893], [-0.022, 0.47, 13.128], [6.375, 10.285, 9.896], [9.384, 2.866, 5.62], [0.385, 7.015, 11.137], [1.02, 3.971, 14.175], [-0.08, 10.938, 15.754], [5.701, 1.542, 8.278], [4.01, 2.065, 10.382], [3.33, 7.644, 9.493], [9.777, 0.232, 5.89], [2.906, 7.499, 11.026], [1.121, 2.605, 8.667], [7.243, 0.698, 10.889], [4.651, 5.591, 5.35], [5.046, 5.304, 8.504], [5.757, 1.38, 6.665], [9.492, 9.848, 9.975], [10.267, 6.33, 7.706], [6.594, 2.179, 10.715], [6.161, 8.542, 8.008], [0.676, 4.146, 8.51], [1.998, 6.106, 12.975], [8.3, 8.687, 6.338], [2.06, 7.514, 8.491], [2.782, 2.344, 6.274], [2.338, 0.829, 12.113], [6.246, 7.569, 5.565], [6.214, 5.723, 7.473], [8.764, 0.764, 10.323], [0.525, 10.049, 10.572], [9.722, 5.926, 11.294], [2.756, 3.814, 5.586], [6.211, 10.37, 6.191], [7.17, 0.087, 12.337], [10.495, 1.789, 7.825], [9.468, 9.701, 8.344], [2.093, 6.323, 6.181], [4.251, 1.66, 6.052], [4.144, 9.029, 9.424], [1.333, 2.224, 10.203], [6.271, 7.835, 10.711], [6.706, 8.83, 6.511], [8.045, 3.649, 6.206], [1.038, 10.29, 12.081], [2.798, 11.075, 15.458], [3.29, 5.213, 6.169], [1.485, 8.856, 12.713], [10.515, 4.658, 12.051], [4.476, 6.515, 9.36], [2.628, 2.157, 11.174], [5.484, 4.027, 9.368], [9.976, 1.143, 19.355], [8.531, 6.321, 12.314], [1.117, 7.121, 7.22], [3.724, 10.212, 14.509], [1.428, 1.684, 5.625], [7.371, 4.934, 5.378], [9.78, 4.975, 8.472], [1.528, 4.559, 12.782], [6.162, 5.963, 5.867], [6.855, 2.518, 6.23], [9.676, 9.382, 6.773], [8.59, 4.231, 7.646], [10.389, 1.69, 6.194], [5.783, 8.846, 9.557], [3.717, 4.89, 7.699], [0.492, 8.458, 6.528], [1.687, 7.407, 12.016], [9.174, 5.35, 9.911], [5.425, 2.432, 9.626], [9.667, 10.371, 14.43], [3.03, 9.891, 23.113], [2.958, 4.878, 17.442], [9.984, 3.709, 19.196], [4.389, 6.492, 17.274], [1.281, 3.49, 22.683], [1.281, 8.739, 22.68], [10.009, 5.244, 17.603], [6.532, 7.45, 23.049], [3.0, 3.616, 19.005], [3.03, 6.075, 21.582], [4.781, 8.738, 22.681], [4.639, 9.154, 17.348], [8.334, 6.635, 17.594], [1.051, 3.821, 17.228], [6.577, 6.168, 15.79], [10.034, 0.826, 21.582], [8.471, 9.266, 17.408], [9.656, 5.853, 15.613], [10.028, 4.641, 23.106], [4.779, 10.206, 21.293], [1.178, 2.63, 19.046], [4.883, 2.518, 19.053], [4.665, 7.677, 18.978], [-0.299, 10.351, 17.744], [6.627, 5.25, 17.62], [1.362, 9.193, 17.472], [10.032, 7.452, 23.049], [3.032, 2.201, 23.055], [1.281, 4.955, 21.291], [6.54, 10.24, 17.591], [3.015, 10.382, 17.802], [8.283, 10.21, 21.289], [1.283, 2.228, 21.101], [8.284, 7.48, 21.095], [8.281, 3.488, 22.676], [10.032, 9.893, 23.107], [8.232, 2.596, 18.97], [6.528, 4.639, 23.102], [4.777, 2.227, 21.095], [6.532, 2.2, 23.046], [8.391, 7.916, 19.074], [1.36, 7.684, 18.973], [4.781, 7.478, 21.097], [6.394, 2.691, 15.354], [4.779, 3.489, 22.676], [8.28, 4.958, 21.288], [8.286, 2.23, 21.093], [10.03, 6.074, 21.581], [1.283, 7.477, 21.097], [6.531, 0.823, 21.58], [1.383, 1.272, 17.599], [3.031, 4.642, 23.108], [-0.356, 8.918, 19.272], [6.53, 6.075, 21.58], [3.031, 0.824, 21.586], [-0.426, 6.386, 19.4], [5.076, 10.817, 14.015], [8.036, 1.329, 17.298], [3.055, 6.334, 19.459], [3.173, 1.079, 19.442], [1.284, 10.203, 21.289], [8.282, 8.742, 22.677], [6.481, 1.064, 19.382], [3.03, 7.45, 23.052], [10.031, 2.2, 23.052], [4.778, 4.956, 21.286], [3.043, 8.906, 19.277], [6.531, 9.891, 23.106], [6.563, 3.642, 19.325], [5.009, 3.954, 17.44], [6.382, 6.344, 19.343], [6.52, 8.856, 19.037], [6.969, 8.226, 13.549], [8.14, 0.514, 14.614], [3.229, 3.435, 15.857], [7.57, 7.908, 11.872], [9.407, 2.856, 15.18], [1.38, 6.296, 17.476], [6.538, 9.284, 15.732], [7.959, 2.011, 15.622], [1.216, 2.327, 15.582], [3.556, 8.658, 14.472], [2.556, 3.551, 12.051], [8.281, 7.619, 15.52], [6.719, 9.999, 13.917], [9.391, 4.566, 14.073], [8.798, 8.677, 10.834], [5.078, 7.684, 15.561], [4.817, 1.319, 17.293], [4.846, 2.733, 16.086], [9.598, 8.797, 14.431], [8.236, 4.051, 17.432]]}, "notes_on_the_results": {"known_limit": "Where our DFT code holds a lanthanide's 4f shell in the core, it uses pslibrary's PAW files with an added f projector. That projector was set by agreement with VASP, so a repeat in VASP isn't wholly independent. "}, "run_times": ["melt and quench of 2 cells with the learned potential PET-MAD, 64 runs (164 atoms): 3,037 to 5,929 s each on 4 vCPUs (AMD EPYC, Intel Xeon).", "r²SCAN relaxation in our DFT code, 127 runs (164 atoms): 94 to 840 s each on 16 vCPUs (AMD EPYC, Intel Xeon).", "HSE06 single point in our DFT code, 4 runs (164 atoms): 530 to 1,198 s each on 16 vCPUs (AMD EPYC, Intel Xeon)."]}